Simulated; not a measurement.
{"formula": "ZnInGaSe2S2", "space_group": "P1", "property": "Seebeck coefficient against doping and temperature", "of": {"carriers": "holes"}, "method": {"name": "Boltzmann equation at a constant relaxation time, on HSE06's bands with spin–orbit coupling, as our own script fitted them to its levels and r²SCAN's", "program": "The DFT code and BoltzTraP2 26.3.1", "known_error": "In our only tests with gaps over 1 eV in r²SCAN, on three oxides and TiCoSb, whose gaps reach 2.2 eV, it fell short of all 14 measured coefficients, typically by a third."}, "notes": ["BoltzTraP2 interpolated the bands from 420 k-points that symmetry leaves distinct, and misses further points near the edges by about 1 meV.", "Each mass is that of one parabolic band with as many holes and the same conductivity or Seebeck coefficient.", "The values without an axis are for grains of all orientations side by side. In so low a symmetry the axes are the conductivity's principal ones, which are found anew at each doping and temperature.", "While one sign of carrier conducts, the coefficient depends on how the relaxation time changes with energy, and not on its length. The second set of values has scattering in proportion to the density of states, which in doped crystals missed measurements by more, nearly always falling short, and sometimes had the wrong sign.", "Doping only moves the Fermi level in the static crystal's bands, which is crude at 10²¹ per cm³. Phonon drag and polarons are left out, and whether the crystal can be so doped or so heated isn't calculated.", "The remaining notes are on the crystal's structure and ground state.", "The gap in r²SCAN is typically 20 to 30% too narrow, by our tests."], "caution": "Some of these results are doubtful; see the notes after them.", "values": {"net_doping_per_cm3": [1e+18, 1e+19, 1e+20, 1e+21], "seebeck_coefficient_microvolt_per_K": {"300 K": [534, 341, 173, 67], "600 K": [665, 468, 278, 124], "900 K": [736, 538, 343, 167]}, "seebeck_coefficient_with_scattering_by_density_of_states_microvolt_per_K": {"300 K": [430, 238, 88, 16], "600 K": [560, 363, 179, 45], "900 K": [637, 439, 246, 86]}, "seebeck_coefficient_by_axis_microvolt_per_K": {"best conducting": {"300 K": [528, 334, 164, 58], "600 K": [651, 454, 264, 113], "900 K": [721, 523, 328, 154]}, "second": {"300 K": [549, 356, 190, 71], "600 K": [681, 484, 293, 130], "900 K": [748, 550, 354, 174]}, "third": {"300 K": [572, 380, 223, 99], "600 K": [733, 535, 343, 165], "900 K": [793, 595, 398, 207]}}, "conductivity_over_relaxation_time_1e18_per_ohm_m_s": {"300 K": [0.034, 0.34, 3.0, 22], "600 K": [0.025, 0.25, 2.4, 19], "900 K": [0.02, 0.2, 1.9, 16]}, "conductivity_over_relaxation_time_by_axis_1e18_per_ohm_m_s": {"best conducting": {"300 K": [0.078, 0.77, 6.6, 41], "600 K": [0.053, 0.52, 4.9, 36], "900 K": [0.038, 0.38, 3.7, 30]}, "second": {"300 K": [0.019, 0.19, 1.7, 16], "600 K": [0.016, 0.16, 1.5, 13], "900 K": [0.013, 0.13, 1.3, 11]}, "third": {"300 K": [0.0062, 0.061, 0.61, 8.5], "600 K": [0.0072, 0.073, 0.74, 8.2], "900 K": [0.0076, 0.076, 0.76, 7.7]}}, "fermi_level_below_the_valence_band_top_eV": {"300 K": [-0.09, -0.03, 0.04, 0.18], "600 K": [-0.26, -0.14, -0.01, 0.15], "900 K": [-0.46, -0.28, -0.1, 0.11]}, "conductivity_mass_in_electron_masses": {"300 K": [0.82, 0.83, 0.94, 1.3], "600 K": [1.1, 1.1, 1.2, 1.5], "900 K": [1.4, 1.4, 1.5, 1.7]}, "seebeck_mass_in_electron_masses": {"300 K": [1.4, 1.4, 1.6, 2.3], "600 K": [1.9, 1.9, 2.0, 2.4], "900 K": [2.2, 2.2, 2.2, 2.4]}, "highest_power_factor_over_relaxation_time_1e10_W_per_m_K2_s": {"300 K": 10, "600 K": 30, "900 K": 45}, "doping_at_that_power_factor_per_cm3": {"300 K": 4e+20, "600 K": 8e+20, "900 K": 1e+21}, "seebeck_coefficient_at_that_power_factor_microvolt_per_K": {"300 K": 100, "600 K": 135, "900 K": 167}, "gap_of_these_bands_eV": 2.47}, "structure": {"cell": {"a": 5.618, "b": 5.656, "c": 6.658, "alpha": 114.23, "beta": 114.97, "gamma": 89.98}, "sites": [["Zn", "1a", 0, 0, 0], ["In", "1a", 0.5018, 0.4853, 0.0034], ["Ga", "1a", 0.7405, 0.2395, 0.5017], ["Se", "1a", 0.105, 0.6187, 0.7214], ["Se", "1a", 0.908, 0.8835, 0.2814], ["S", "1a", 0.3744, 0.3546, 0.2646], ["S", "1a", 0.631, 0.1053, 0.7386]], "relaxed_in": "r²SCAN", "starting_structure": "a calculated one from the Open Quantum Materials Database"}, "ground_state": {"method": "r²SCAN", "program": "dft", "energy_above_hull_meV_per_atom": 18, "magnetic_order": "none"}, "notes_on_the_results": {"notes": ["The bands are r²SCAN's, corrected by a fit to HSE06's own levels at 51 k-points. Near the edges the fit misses a point that is left out of it by about 1 meV, on average.", "The bands have a gap of 2.47 eV, against a gap of 1.97 eV in r²SCAN with spin–orbit coupling.", "Within 0.3 eV of their top, the valence bands have maxima at Γ (one valley) and at Γ (one valley, 0.11 eV lower).", "The highest power factor is sought among the dopings of 10¹⁷ to 10²¹ per cm³ that give the coefficient the carriers' own sign, and leave the Fermi level within 0.5 eV of the gap. At 900 K it is still rising at one of those limits."]}, "run_times": {"this_property": ["r²SCAN+SOC single point with band energies, 6 runs (7 atoms, 4×4×4 k-mesh): from 15 s (bands at 8 k-points) to 37 s (bands at 65 k-points) on 16 vCPUs (Intel Xeon), summing to 2.9 min.", "Gaussian-process model of a hybrid's correction to the bands, 3 runs: 2 s each on 4 vCPUs (AMD EPYC), summing to 6 s.", "HSE06+SOC single point with band energies, 2 runs (7 atoms, 36 k-points, light settings): 2.7 min (bands at 14 k-points) and 3.0 min (bands at 18 k-points) on 16 vCPUs (Intel Xeon).", "BoltzTraP2, band interpolation and Boltzmann transport (7 atoms, 8 bands, 420 irreducible k-points): 11 s on 4 vCPUs (AMD EPYC).", "BoltzTraP2, band interpolation and search for valleys (7 atoms, 8 bands, 420 irreducible k-points): 9 s on 4 vCPUs (AMD EPYC).", "Together these used 2.3 vCPU-hours."]}}